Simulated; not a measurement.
{"formula": "Sc3Pd2Ge4", "space_group": "C2/m", "property": "relaxed structure and formation energy", "method": {"name": "r²SCAN", "program": "dft", "known_error": "On alloys and other crystals with few anions or none in our tests, it missed measured formation enthalpies by 0.05 eV per atom and volumes by 1.5% on average. Its competing phases and elements may have used any of our builds. Put on one zero, their energies agreed within 0.13 meV per atom in nine of ten, but about one magnetic run in fifty ended in another state."}, "notes": ["A learned potential took the relaxation's first steps, and DFT finished it. No distortion of lower symmetry was looked for, except any that an order of spins or orbitals brings, so the crystal may be unstable against one.", "The hull is built from a list of measured and predicted phases of these elements, in the same method. Most of those were relaxed by a learned potential and then loosely by DFT, which in a few left the potential's cell as it was.", "In our tests the cohesive energies of 22 transition metals missed by 0.4 eV per atom on average, and a compound carries its elements' errors in proportion.", "The states at the Fermi level are averaged over about 0.1 eV.", "A label such as Sc1 counts that element's sites, in the structure's order.", "The formation energy is relative to hcp Sc (ferromagnetic in r²SCAN, unlike the real metal; the moments lower that metal by about 40 meV per Sc atom), fcc Pd (ferromagnetic in r²SCAN, unlike the real metal; the moments lower that metal by about 10 meV per Pd atom) and diamond Ge.", "Our list of phases has no other structure of this formula, so none was compared."], "values": {"formation_energy_eV_per_atom": -0.81, "energy_above_hull_meV_per_atom": 53, "cohesive_energy_eV_per_atom": 4.79, "band_gap_eV": 0.0, "states_at_fermi_level_per_eV_per_atom": 0.33, "unenhanced_sommerfeld_coefficient_mJ_per_K2_per_mol_of_atoms": 0.77, "density_g_per_cm3": 6.58, "volume_Å3_per_atom": 17.9, "magnetic_order": "none", "dimensions_of_bonding": 3, "is_polar": false, "nearest_neighbours_Å": {"Pd–Ge": 2.46, "Sc–Ge": 2.76}, "neighbours": {"Sc1": "8 Ge (4 at 2.88, 2 at 2.96 and 2 at 3.31 Å)", "Sc2": "7 Ge at 2.76 to 3.04 Å, 4 Pd (1 at 2.90, 2 at 2.93 and 1 at 3.24 Å) and 1 Sc at 3.34 Å", "Pd": "4 Ge (1 at 2.46, 2 at 2.47 and 1 at 2.64 Å), 4 Sc (1 at 2.90, 2 at 2.93 and 1 at 3.24 Å) and 2 Pd at 2.94 Å", "Ge1": "3 Pd (2 at 2.47 and 1 at 2.64 Å), 1 Ge at 2.56 Å and 5 Sc (2 at 2.82, 1 at 2.96 and 2 at 3.04 Å)", "Ge2": "1 Pd at 2.46 Å, 2 Ge at 2.58 Å and 6 Sc at 2.76 to 3.31 Å"}, "lowest_mixture_of_other_formulas": [{"formula": "Sc5Pd4Ge6", "space_group": "Immm", "share_of_atoms": 0.833, "formation_energy_eV_per_atom": -0.916, "structure_is_by_analogy": true}, {"formula": "ScGe", "space_group": "Cmcm", "share_of_atoms": 0.111, "formation_energy_eV_per_atom": -0.895, "structure_is_from": "the Materials Project"}, {"formula": "Ge", "share_of_atoms": 0.056}], "energy_above_that_mixture_meV_per_atom": 53}, "structure": {"cell": {"a": 10.539, "b": 4.082, "c": 7.94, "beta": 109.44}, "sites": [["Sc", "2a", 0, 0, 0], ["Sc", "4i", 0.372, 0, 0.3076], ["Pd", "4i", 0.3091, 0, 0.6368], ["Ge", "4i", 0.0676, 0, 0.3924], ["Ge", "4i", 0.2965, 0, 0.9402]], "relaxed_in": "r²SCAN", "before_relaxation": {"source": "a calculated one from the Alexandria database", "space_group": "C2/m", "cell": {"a": 10.525, "b": 4.134, "c": 8, "beta": 109.94}, "sites": [["Sc", "2a", 0, 0, 0], ["Sc", "4i", 0.3709, 0, 0.3075], ["Pd", "4i", 0.3112, 0, 0.6386], ["Ge", "4i", 0.0668, 0, 0.3911], ["Ge", "4i", 0.2966, 0, 0.9407]]}}, "notes_on_the_results": {"notes": ["No lower state came from starting with parallel spins."]}, "run_times": {"relaxation_and_ground_state": ["The learned potential PET-MAD, first guess at the structure, which DFT may not use (9 atoms): 9 s on 4 vCPUs (AMD EPYC).", "r²SCAN single point, 2 runs (9 atoms): 14 s (240 k-points, light settings) and 15 s (64 k-points, spin-polarised) on 4 vCPUs (AMD EPYC).", "r²SCAN single point, 3 runs (9 atoms): from 10 s (240 k-points, spin-polarised, light settings) to 14 s (576 k-points) on 16 vCPUs (AMD EPYC), summing to 35 s.", "r²SCAN relaxation (9 atoms, 240 k-points, 6 steps): 12 s on 16 vCPUs (AMD EPYC).", "r²SCAN single point with band energies (9 atoms, 288 k-points, bands at 432 k-points): 15 s on 16 vCPUs (AMD EPYC).", "Together these used 19 vCPU-minutes."]}}